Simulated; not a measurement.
{"formula": "HfMnSi", "space_group": "Pnma", "property": "magnetic ground state among collinear orders", "method": {"name": "r²SCAN", "program": "dft", "known_error": "On metals of V to Ni other than oxides and halides in our tests, it told rightly whether a magnet has a net moment or is an antiferromagnet in 82 of 96, made strong magnets' net moments 14% too large on average, and gave moments to 13 of 22 that have no magnetic order. Its competing phases and elements may have used one too. Put on one zero, their energies agreed within 0.13 meV per atom in nine of ten, but about one magnetic run in fifty ended in another state."}, "notes": ["The moments are spins alone, and a site's is that within a sphere whose radius is about 0.4 of its atom's shortest bond.", "The values with spin–orbit coupling rest on a further run, with no atom moved and the spins started along c. All the others leave it out.", "r²SCAN can give a metal moments that are too large, or that the real one lacks, and can choose the wrong order.", "r²SCAN's large moments on Mn made several metals' volumes over 5% too large in our tests."], "caution": "Some of these results are doubtful; see the notes after them.", "values": {"magnetic_order": "antiferromagnetic", "kind_of_order_is_decided_in_this_method": true, "net_moment_μB_per_formula_unit": 0.0, "site_moments_μB": {"Hf": [0.11, -0.11], "Mn": [3.05, -3.05]}, "with_spin_orbit": {"sizes_of_spin_moments_μB": {"Mn": 3.05}}, "without_it_on_the_same_k_points": {"sizes_of_spin_moments_μB": {"Mn": 3.05}}, "list_of_orders": [{"order": "the ground state's order (spins opposed in all of the Mn–Mn pairs at 2.73 Å and none at 4.40 Å)", "energy_meV_per_magnetic_atom": -24}, {"order": "parallel spins", "energy_meV_per_magnetic_atom": 0}, {"order": "spins opposed in none of the Mn–Mn pairs at 2.73 Å and half at 4.40 Å", "energy_meV_per_magnetic_atom": 3.9}, {"order": "spins opposed in none of the Mn–Mn pairs at 2.73 Å and all at 4.40 Å", "energy_meV_per_magnetic_atom": 9.6}]}, "structure": {"cell": {"a": 6.454, "b": 3.815, "c": 7.617}, "sites": [["Hf", "4c", 0.0244, 0.25, 0.1767], ["Mn", "4c", 0.1464, 0.25, 0.5607], ["Si", "4c", 0.2705, 0.25, 0.8728]], "relaxed_in": "r²SCAN", "starting_structure": "a calculated one from the Materials Project"}, "ground_state": {"method": "r²SCAN", "program": "dft", "energy_above_hull_meV_per_atom": 0}, "notes_on_the_results": {"notes": ["By their coarse meshes of k-points, the list's energies can be several meV off.", "Spins are opposed in all of the Mn–Mn pairs at 2.84 Å and in none at 3.82 Å. The spins form alternating (010) layers, 1.9 Å apart.", "This is the lowest state found from 12 collinear starts. The list's distances and energies, per Mn, are from rougher runs with fewer k-points, on the structure relaxed from parallel spins. With the two compared states relaxed and with the full k-points, this state lies 64 meV per Mn below parallel spins. The list leaves out further states, from +16.4 up.", "This order ends lower than in the list, after a relaxation that strains the crystal by up to 2.1% and shifts atoms by up to 0.08 Å."]}}